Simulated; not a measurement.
{"formula": "SnGeTe2", "space_group": "Pm", "property": "lattice thermal conductivity", "of": {"temperature_K": 300}, "method": {"name": "the phonons' Boltzmann equation with three-phonon, four-phonon and isotope scattering, and wave-like tunnelling between branches, on forces from r²SCAN+rVV10", "program": "The DFT code, phono3py 4.13 and FourPhonon 1.3, with our own scripts for the force constants", "known_error": "In our test of r²SCAN near 300 K on 44 crystals that are bonded in three dimensions, it lay typically 13% above single crystals' measured values and 50% above polycrystals', and one in ten was off by a factor of 2."}, "notes": ["The conductivity is the ordered model's. Scattering by disorder is left out, so the disordered alloy's may be several times lower, above all where it mixes unlike masses.", "The conductivity is a mean over directions, for the perfect lattice as it is at 0 K, whether or not that survives to this temperature.", "The strongest bonds set the cubic forces' share, which says little of a loosely held atom.", "The carriers' medians are weighted by the heat that each mode carries, and that of the free path needn't be the product of the other two. These medians follow whichever modes still carry the heat, so more scattering can raise them.", "Branches are counted from the lowest at each wavevector.", "The phonons' mesh has 3,757 wavevectors, and a listed mode's share of the heat is that of all its equivalent wavevectors together. The modes nearest Γ also stand for the longer waves that the mesh misses, so their shares, and those of the lowest frequencies, depend on the mesh.", "Tunnelling between branches is in the conductivity, and is left out of the shares of the heat and of the medians. Tunnelling isn't calculated again for any figure in grains, with one isotope or without four-phonon scattering.", "The grains' walls are taken to scatter every phonon.", "Wavevectors q are in the reciprocal axes of the conventional cell.", "The values leave out spin–orbit coupling.", "The remaining notes are on the crystal's structure and ground state.", "With spin–orbit coupling a gap in r²SCAN+rVV10 is usually too narrow, so it needn't be nearer the real one than the gap without."], "caution": "Some of these results are doubtful; see the notes after them.", "structure": {"cell": {"a": 4.478, "b": 4.32, "c": 6.234, "beta": 92.43}, "sites": [["Sn", "1a", 0, 0, 0], ["Ge", "1b", 0.4589, 0.5, 0.5198], ["Te", "1a", 0.0429, 0, 0.4858], ["Te", "1b", 0.5253, 0.5, 0.9706]], "relaxed_in": "r²SCAN+rVV10", "starting_structure": "an ordered model of a disordered alloy, made by putting other elements into a structure from the Materials Project or the Crystallography Open Database and relaxing it with the learned potential PET-OMat"}, "values": {"conductivity_W_per_m_K": 2.4, "conductivity_by_axis_W_per_m_K": {"a": 2.2, "b": 2.9, "c": 2.2}, "principal_conductivities_W_per_m_K": [2.1, 2.3, 2.9], "isotopically_pure_conductivity_W_per_m_K": 2.5, "conductivity_in_100_nm_grains_W_per_m_K": 2.1, "lattice_thermal_diffusivity_mm2_per_s": 1.8, "isochoric_heat_capacity_MJ_per_m3_K": 1.35, "heat_carriers": {"median_free_path_nm": 8.9, "median_speed_km_per_s": 1.6, "median_lifetime_ps": 5.9, "percent_of_heat_capacity_that_carries_half_the_heat": 7.0}, "frequency_below_which_heat_is_carried_cm-1": {"50%": 48, "90%": 107}, "percent_of_heat_by_frequency_cm-1": {"0 to 20": 13, "20 to 40": 26, "40 to 60": 25, "60 to 80": 18, "80 to 100": 7, "100 to 120": 6, "120 to 140": 3, "over 140": 3}, "percent_of_heat_by_branch": {"1": 25, "2": 20, "3": 16, "4": 8, "5": 9, "6": 9, "7 to 12": 12}, "modes_that_carry_the_most_heat": [{"branch": 3, "at": "q = (0, 1/17, 1/13)", "equivalent_wavevectors": 4, "frequency_cm-1": 19, "speed_km_per_s": 3.0, "lifetime_ps": 45, "percent_of_heat": 1.0}, {"branch": 3, "at": "q = (0, 1/17, 0)", "equivalent_wavevectors": 2, "frequency_cm-1": 16, "speed_km_per_s": 3.5, "lifetime_ps": 44, "percent_of_heat": 0.9}, {"branch": 1, "at": "q = (0, 1/17, 0)", "equivalent_wavevectors": 2, "frequency_cm-1": 5, "speed_km_per_s": 1.2, "lifetime_ps": 170, "percent_of_heat": 0.4}, {"branch": 3, "at": "q = (1/17, 0, 1/13)", "equivalent_wavevectors": 2, "frequency_cm-1": 18, "speed_km_per_s": 3.0, "lifetime_ps": 34, "percent_of_heat": 0.4}, {"branch": 1, "at": "q = (0, 0, 1/13)", "equivalent_wavevectors": 2, "frequency_cm-1": 6, "speed_km_per_s": 1.5, "lifetime_ps": 120, "percent_of_heat": 0.4}, {"branch": 2, "at": "q = (1/17, 1/17, 0)", "equivalent_wavevectors": 4, "frequency_cm-1": 9, "speed_km_per_s": 1.5, "lifetime_ps": 61, "percent_of_heat": 0.4}, {"branch": 3, "at": "q = (1/17, 1/17, 0)", "equivalent_wavevectors": 4, "frequency_cm-1": 25, "speed_km_per_s": 3.7, "lifetime_ps": 10, "percent_of_heat": 0.4}, {"branch": 3, "at": "q = (1/17, 0, 0)", "equivalent_wavevectors": 2, "frequency_cm-1": 13, "speed_km_per_s": 3.0, "lifetime_ps": 27, "percent_of_heat": 0.4}], "heat_capacity_weighted_anharmonic_linewidth_percent_of_frequency": 2.4, "cubic_forces_at_classical_thermal_displacements_percent_of_harmonic": 24, "four_phonon_percent_of_heat_carrying_phonons_scattering": 13, "tunnelling_percent_of_conductivity": 4}, "ground_state": {"method": "r²SCAN+rVV10", "program": "dft", "energy_above_hull_meV_per_atom": 34, "magnetic_order": "none"}, "notes_on_the_results": {"notes": ["The force constants were fitted to the forces in 250 randomly displaced supercells, without the long-range forces of Born charges, which couldn't be calculated.", "The direction of the lowest principal value lies 43° from a.", "The conductivity would be 18% higher without four-phonon scattering, and 5% lower in the relaxation-time approximation.", "Our own correction for the longest sound waves, which phono3py's mesh samples poorly, gives 3% of the conductivity.", "A separate calculation of its harmonic spectrum, by frozen waves, found no imaginary mode at its own wavevectors.", "The remaining notes are on the crystal's structure and ground state.", "In r²SCAN+rVV10, a gap as narrow as this crystal's is often half the real one, or less."]}, "run_times": {"this_property": ["Drawing of randomly displaced supercells: 1 s on 4 vCPUs (AMD EPYC).", "r²SCAN+rVV10 single point, 254 runs: from 7 s (16 atoms, 3×3×3 k-mesh) to 52 s (28 atoms, 30 k-points) on 16 vCPUs, summing to 64 min.", "phono3py and FourPhonon, phonon Boltzmann transport with three-phonon scattering and randomly sampled four-phonon processes, after a fit of force constants to given forces (4 atoms, 3,757 three-phonon q-points): 5.1 min on 16 vCPUs (Intel Xeon).", "Together these used 18 vCPU-hours."]}}